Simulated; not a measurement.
{"material": "amorphous SiO₂/largely crystalline HfO₂ with an oxide layer of 75% Ga and 25% Sc", "family": "dipole layers between amorphous silica and largely crystalline hafnia", "design": {"dopant": "Sc", "codopant": "Ga", "share": 75}, "added_cations_1e14_per_cm2": {"Ga": 5.44, "Sc": 1.81}, "method": "Learned potentials made this structure. NEP89 quenched the two films, and PET-MAD relaxed them, and then, with every mass set to 25 u, melted the middle of the stack at 5000 K, held it at 3200 K for 4.5 ps, cooled it to 1400 K in 9 ps and then to 100 K, and relaxed it. r²SCAN at 500 eV (PAW, Γ point, dipole correction) then relaxed it for up to 12 steps, towards 0.12 eV/Å. Atoms tagged 0 stayed where the potentials put them, and those tagged 2 moved as one body. The undoped stacks' and crystalline oxides' values were calculated beforehand in the DFT code, with the same PAW files. A threshold shift is the vacuum step of a blank, which is the same stack with a layer of HfO₂, less this stack's.", "check_against_measurements": "This method missed its check: for six elements, differences between mean shifts were 0.32 V off, where 0.25 was allowed and predicting no change gives 0.44. That supports a large change's direction, and not its size. The other quantities are unchecked. No measured shift was compared for Ga. Measured with Sc alone, in other stacks: −0.05 V for a whole film of its oxide, with fixed charge taken out (Adachi et al., ECS Transactions 11(4), 157, 2007).", "limits": "There is no silicon channel, gate metal or fixed charge, and the layer was put at the interface by hand. The potentials have no explicit long-range electrostatics. PET-MAD's energies favour large dipoles more than r²SCAN's do, so it probably exaggerates differences between layers. The slab's free faces can set its gap. The melt's height is fixed by an assumed volume for each oxide, which the added thickness mostly repeats.", "note": "This is one small glass. Its step scatters from glass to glass by 0.6 to 1.2 V, depending on the layer, so only the mean of many is a prediction. A state's shares are as the DFT code divides it among the atoms, and another division would give other shares.", "zero_of_the_shifts": "The blank only adds HfO₂ to HfO₂, which should shift nothing, yet its vacuum step lies 0.26 ± 0.05 V from that of the stack with no layer, for an unknown cause. So the zero of these shifts is unsure by about that much, and those from the blank were mostly more negative than the measured ones.", "threshold_shift_of_all_cells_V": {"mean": 0.043, "standard_error": 0.068, "cells": 127, "mean_from_the_stack_with_no_layer": 0.308}, "r2SCAN": {"vacuum_step_hafnia_less_silica_eV": -1.306, "slab_gap_eV": 3.781, "highest_filled_state_shares": {"O": 0.95, "Si": 0.0, "Hf": 0.05, "Ga": 0.0, "Sc": 0.0}, "lowest_empty_state_shares": {"O": 0.55, "Si": 0.04, "Hf": 0.15, "Ga": 0.23, "Sc": 0.04}, "threshold_shift_V": -0.059, "largest_force_left_eV_per_angstrom": 0.086, "dopants": {"Ga": {"effective_coordination_number": 4.17, "oxygen_bond_angstrom": 1.87, "share_of_its_oxygens_on_Si": 0.5, "share_of_its_oxygens_on_Hf": 0.6}, "Sc": {"effective_coordination_number": 5.23, "oxygen_bond_angstrom": 2.126, "share_of_its_oxygens_on_Si": 0.27, "share_of_its_oxygens_on_Hf": 0.82}}, "Si_O_Si_bridges": 42, "oxygens_on_one_Si": 12, "O_O_bonds": 0}, "structure_from_the_learned_potentials": {"cell_angstrom": [10.5, 10.5, 29.0], "elements": "O O O O O Si Si O Si Si Si Si O O O O O O Si O O O Si O Si Si O Si Si O O O O O O Si O O O O Si O O O O Si Si Si O O O Si Si Si O O O O O O O Si O O O Si O O Si Si O O Hf O O O Hf Hf O O O O Hf O O Hf O O Hf O Hf O O O Hf O O O O O Hf Hf O O O O O O O Hf O O O O O O O Hf Hf Hf Hf O O O O O Hf O O Hf Hf O O Hf Hf O O Hf Hf O Hf Hf O O Ga O Ga Ga Ga O O O Sc O Ga O O O Ga Sc O O O O", "tags": "00011101110100101100001110110011101000110001010010101100001001111000111112211211212111211122221112222112222221121112112221112222221211211211122111111111111111111111", "positions_angstrom": [[0.65, 7.372, 8.872], [7.923, 1.244, 9.101], [8.606, 9.774, 6.088], [3.217, 1.973, 14.459], [2.861, 9.75, 10.787], [7.786, 6.528, 10.275], [7.054, 9.508, 6.53], [6.242, 6.145, 10.787], [8.218, 2.824, 9.489], [5.924, 4.551, 11.028], [3.577, 5.791, 7.463], [3.621, 9.102, 12.058], [9.646, 9.429, 8.395], [1.666, 3.479, 5.536], [8.763, 7.838, 10.344], [0.365, 2.667, 7.634], [0.461, 3.394, 12.713], [2.276, 5.509, 11.648], [6.63, 6.561, 7.266], [2.725, 1.775, 7.157], [2.504, 6.864, 6.863], [7.392, 6.573, 8.71], [3.925, 0.604, 14.042], [0.986, 1.226, 11.471], [7.649, 10.437, 14.126], [6.426, 0.661, 8.838], [5.773, 0.667, 10.317], [0.533, 2.771, 11.208], [10.016, 9.482, 6.827], [9.395, 3.806, 5.763], [9.599, 2.864, 10.38], [8.61, 5.459, 11.193], [5.227, 9.235, 11.882], [0.58, 0.2, 6.644], [7.374, 0.112, 12.532], [1.262, 1.297, 7.647], [8.175, 3.65, 8.076], [7.003, 2.709, 5.836], [6.923, 3.469, 10.323], [4.368, 4.226, 10.722], [0.353, 3.848, 6.487], [1.536, 0.612, 9.076], [5.041, 6.431, 7.554], [5.021, 1.1, 12.904], [3.737, 4.37, 6.717], [2.567, 6.425, 12.95], [5.783, 1.675, 6.146], [3.136, 2.977, 6.152], [0.201, 2.413, 15.325], [4.432, 2.27, 5.419], [3.035, 9.956, 13.301], [7.929, 3.869, 6.489], [2.818, 4.694, 10.356], [1.433, 10.48, 10.544], [6.676, 9.743, 8.103], [6.801, 7.912, 6.361], [5.627, 1.62, 7.78], [6.175, 0.134, 5.704], [3.454, 5.619, 14.134], [0.434, 5.36, 7.104], [0.163, 8.031, 6.41], [10.08, 8.422, 9.586], [0.339, 9.3, 10.698], [6.25, 4.467, 12.676], [3.525, 7.537, 12.311], [0.928, 6.899, 7.317], [2.892, 5.455, 8.894], [7.207, 5.324, 6.379], [5.89, 0.201, 11.862], [10.394, 3.619, 14.243], [1.724, 3.478, 10.313], [1.307, 7.166, 13.6], [9.976, 0.522, 16.213], [1.444, 0.164, 21.568], [10.189, 8.269, 23.578], [6.634, 9.398, 19.082], [7.695, 7.472, 18.754], [3.192, 1.581, 22.052], [2.743, 3.481, 16.83], [5.585, 3.836, 18.541], [6.693, 0.211, 23.523], [7.817, 5.451, 18.346], [10.19, 6.829, 22.055], [1.35, 0.184, 15.558], [3.453, 6.967, 19.926], [8.276, 3.276, 18.654], [4.94, 7.944, 21.765], [0.714, 9.718, 17.805], [1.607, 0.37, 19.38], [6.805, 0.982, 15.054], [4.941, 9.417, 23.153], [8.452, 5.416, 21.569], [3.191, 0.212, 23.525], [8.438, 7.942, 21.767], [3.884, 2.54, 18.284], [7.57, 3.526, 16.74], [10.239, 0.912, 19.963], [6.687, 8.27, 23.581], [4.94, 2.695, 21.761], [6.692, 5.46, 23.524], [4.941, 4.167, 23.152], [1.022, 4.905, 19.562], [6.496, 6.004, 14.959], [10.194, 5.46, 23.528], [3.191, 5.462, 23.526], [3.192, 8.272, 23.579], [8.452, 0.164, 21.569], [1.443, 5.414, 21.569], [10.193, 0.21, 23.526], [0.377, 7.644, 17.887], [9.654, 7.396, 16.213], [8.441, 2.693, 21.766], [0.055, 6.668, 19.771], [2.024, 7.664, 16.583], [5.273, 3.832, 15.566], [1.44, 7.942, 21.768], [3.149, 1.63, 19.932], [4.615, 5.388, 19.476], [3.189, 6.832, 22.054], [6.688, 6.831, 22.055], [1.441, 9.417, 23.154], [3.024, 4.2, 19.428], [7.346, 1.774, 19.652], [9.28, 1.714, 17.754], [4.946, 0.168, 21.568], [10.193, 3.02, 23.576], [8.441, 9.416, 23.154], [6.689, 3.021, 23.578], [1.444, 2.692, 21.765], [1.443, 4.166, 23.154], [8.502, 0.17, 19.136], [3.193, 3.02, 23.578], [2.827, 9.397, 19.665], [6.328, 5.238, 16.874], [6.69, 1.583, 22.053], [9.244, 8.636, 18.965], [8.79, 6.724, 13.825], [8.444, 4.166, 23.153], [4.641, 8.735, 19.636], [4.405, 10.251, 15.378], [6.083, 9.93, 16.725], [10.192, 1.579, 22.052], [4.942, 5.417, 21.567], [9.201, 0.02, 14.466], [2.051, 1.998, 15.843], [2.59, 1.048, 17.576], [5.176, 4.95, 14.111], [7.77, 7.44, 15.232], [10.468, 6.632, 14.67], [4.451, 5.88, 17.42], [4.516, 9.012, 17.647], [8.808, 3.868, 14.027], [2.686, 9.555, 16.588], [6.997, 9.063, 14.795], [6.317, 2.399, 16.038], [0.637, 4.916, 14.944], [10.021, 3.732, 19.453], [8.13, 10.169, 17.09], [8.164, 5.162, 12.946], [2.619, 5.547, 16.396], [1.141, 5.656, 17.726], [6.137, 6.933, 19.889], [5.446, 1.36, 17.339], [6.886, 7.5, 16.948]]}, "structure_after_r2SCAN": {"cell_angstrom": [10.5, 10.5, 29.0], "elements": "O O O O O Si Si O Si Si Si Si O O O O O O Si O O O Si O Si Si O Si Si O O O O O O Si O O O O Si O O O O Si Si Si O O O Si Si Si O O O O O O O Si O O O Si O O Si Si O O Hf O O O Hf Hf O O O O Hf O O Hf O O Hf O Hf O O O Hf O O O O O Hf Hf O O O O O O O Hf O O O O O O O Hf Hf Hf Hf O O O O O Hf O O Hf Hf O O Hf Hf O O Hf Hf O Hf Hf O O Ga O Ga Ga Ga O O O Sc O Ga O O O Ga Sc O O O O", "tags": "00011101110100101100001110110011101000110001010010101100001001111000111112211211212111211122221112222112222221121112112221112222221211211211122111111111111111111111", "positions_angstrom": [[0.65, 7.372, 8.872], [7.923, 1.244, 9.101], [8.606, 9.774, 6.088], [3.14, 2.038, 14.23], [2.881, 9.731, 10.684], [7.79, 6.523, 10.263], [7.054, 9.508, 6.53], [6.242, 6.142, 10.775], [8.224, 2.819, 9.477], [5.918, 4.539, 10.976], [3.577, 5.791, 7.463], [3.64, 9.086, 11.95], [9.646, 9.429, 8.395], [1.666, 3.479, 5.536], [8.765, 7.832, 10.341], [0.365, 2.667, 7.634], [0.459, 3.422, 12.634], [2.225, 5.492, 11.574], [6.63, 6.561, 7.266], [2.725, 1.775, 7.157], [2.504, 6.864, 6.863], [7.392, 6.573, 8.71], [3.863, 0.665, 13.87], [1.004, 1.213, 11.468], [7.648, 10.523, 13.959], [6.426, 0.661, 8.838], [5.687, 0.692, 10.25], [0.544, 2.748, 11.161], [10.016, 9.482, 6.827], [9.395, 3.806, 5.763], [9.612, 2.842, 10.344], [8.606, 5.429, 11.142], [5.249, 9.241, 11.821], [0.58, 0.2, 6.644], [7.369, 0.2, 12.369], [1.262, 1.297, 7.647], [8.175, 3.65, 8.076], [7.003, 2.709, 5.836], [6.914, 3.454, 10.285], [4.36, 4.219, 10.688], [0.353, 3.848, 6.487], [1.536, 0.612, 9.076], [5.041, 6.431, 7.554], [4.976, 1.144, 12.762], [3.737, 4.37, 6.717], [2.534, 6.464, 12.82], [5.783, 1.675, 6.146], [3.136, 2.977, 6.152], [0.17, 2.511, 15.221], [4.432, 2.27, 5.419], [3.029, 9.942, 13.179], [7.929, 3.869, 6.489], [2.81, 4.659, 10.32], [1.442, 10.469, 10.533], [6.676, 9.743, 8.103], [6.801, 7.912, 6.361], [5.627, 1.62, 7.78], [6.175, 0.134, 5.704], [3.408, 5.682, 14.021], [0.434, 5.36, 7.104], [0.163, 8.031, 6.41], [10.081, 8.421, 9.587], [0.346, 9.295, 10.698], [6.232, 4.428, 12.611], [3.547, 7.515, 12.161], [0.928, 6.899, 7.317], [2.892, 5.455, 8.894], [7.207, 5.324, 6.379], [5.863, 0.227, 11.772], [10.37, 3.704, 14.132], [1.743, 3.43, 10.259], [1.291, 7.256, 13.426], [9.95, 0.596, 16.027], [1.362, 0.27, 21.312], [10.106, 8.375, 23.323], [6.595, 9.479, 18.861], [7.67, 7.561, 18.566], [3.109, 1.686, 21.796], [2.711, 3.57, 16.602], [5.55, 3.953, 18.339], [6.611, 0.317, 23.267], [7.78, 5.547, 18.15], [10.107, 6.935, 21.799], [1.32, 0.256, 15.334], [3.368, 7.071, 19.668], [8.201, 3.369, 18.45], [4.858, 8.05, 21.509], [0.705, 9.798, 17.58], [1.556, 0.461, 19.14], [6.809, 1.083, 14.862], [4.859, 9.523, 22.898], [8.37, 5.521, 21.313], [3.108, 0.317, 23.269], [8.355, 8.047, 21.511], [3.841, 2.638, 18.05], [7.539, 3.643, 16.535], [10.181, 1.014, 19.719], [6.605, 8.376, 23.325], [4.858, 2.801, 21.506], [6.61, 5.566, 23.268], [4.859, 4.272, 22.896], [0.953, 4.991, 19.323], [6.482, 6.082, 14.734], [10.111, 5.566, 23.273], [3.109, 5.568, 23.27], [3.109, 8.377, 23.323], [8.37, 0.27, 21.313], [1.361, 5.52, 21.314], [10.111, 0.315, 23.27], [0.331, 7.737, 17.678], [9.617, 7.51, 16.015], [8.359, 2.798, 21.51], [-0.048, 6.746, 19.537], [1.982, 7.737, 16.362], [5.235, 3.914, 15.414], [1.358, 8.048, 21.512], [3.074, 1.749, 19.687], [4.53, 5.491, 19.234], [3.107, 6.937, 21.798], [6.606, 6.937, 21.799], [1.359, 9.522, 22.898], [2.956, 4.297, 19.174], [7.257, 1.861, 19.438], [9.191, 1.806, 17.539], [4.863, 0.274, 21.312], [10.11, 3.125, 23.32], [8.359, 9.521, 22.898], [6.607, 3.127, 23.322], [1.361, 2.798, 21.509], [1.361, 4.271, 22.898], [8.44, 0.271, 18.916], [3.111, 3.126, 23.322], [2.801, 9.524, 19.481], [6.297, 5.348, 16.684], [6.608, 1.688, 21.797], [9.212, 8.753, 18.736], [8.764, 6.799, 13.657], [8.362, 4.272, 22.897], [4.595, 8.831, 19.403], [4.384, 10.359, 15.207], [6.048, 10.018, 16.529], [10.11, 1.685, 21.796], [4.86, 5.522, 21.312], [9.202, 0.087, 14.28], [2.015, 2.071, 15.644], [2.551, 1.14, 17.349], [5.126, 5.018, 13.967], [7.741, 7.539, 15.046], [10.442, 6.739, 14.489], [4.41, 5.985, 17.186], [4.465, 9.1, 17.425], [8.784, 3.912, 13.935], [2.655, 9.62, 16.357], [6.965, 9.155, 14.598], [6.307, 2.491, 15.844], [0.608, 5.023, 14.782], [9.96, 3.82, 19.229], [8.096, 10.245, 16.87], [8.102, 5.2, 12.891], [2.573, 5.642, 16.193], [1.077, 5.752, 17.506], [6.062, 7.027, 19.64], [5.421, 1.455, 17.133], [6.861, 7.576, 16.75]]}, "run_times": ["melt and quench of 2 cells with the learned potential PET-MAD, 64 runs (164 atoms): 2,055 to 5,384 s each on 4 vCPUs (AMD EPYC, Intel Xeon).", "r²SCAN relaxation, 128 runs (164 atoms): 103 to 858 s each on 16 vCPUs (AMD EPYC, Intel Xeon).", "HSE06 single point, 4 runs (164 atoms): 388 to 704 s each on 16 vCPUs (AMD EPYC, Intel Xeon)."]}